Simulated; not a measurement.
{"formula": "Rb3La3ZrTe8", "space_group": "R-3m", "property": "Bader charges", "method": {"name": "r²SCAN+rVV10, with Bader's analysis of the density", "program": "our DFT code", "known_error": "In our tests on over 100 crystals, our DFT code's and VASP's mean charges of an element differed by 0.01 e in the median, and by about 0.3 e at most, in perchlorates, where our DFT code's match a calculation with all the electrons."}, "notes": ["Sites are numbered by element in the order of the structure's list, and are given only where an element's atoms differ by 0.05 e or more.", "A Bader charge is not an oxidation state: in a salt it's usually smaller, and in an alloy it also counts how the atoms share the space.", "Our own script averages the atoms' charges, and gives any maximum of the density on a bond between two like atoms of a non-metal or metalloid to those atoms.", "The values leave out spin–orbit coupling.", "The remaining notes are on the crystal's structure and ground state.", "The gap in r²SCAN+rVV10 is typically 20 to 30% too narrow, by our tests.", "With spin–orbit coupling a gap in r²SCAN+rVV10 is usually too narrow, so it needn't be nearer the real one than the gap without."], "structure": {"cell": {"a": 9.142, "c": 25.775}, "sites": [["Rb", "9d", 0.5, 0, 0.5], ["La", "9e", 0.5, 0, 0], ["Zr", "3a", 0, 0, 0], ["Te", "6c", 0, 0, 0.2626], ["Te", "18h", 0.1537, 0.8463, 0.0658]], "relaxed_in": "r²SCAN+rVV10", "starting_structure": "a calculated one from the Alexandria database"}, "values": {"mean_charges_e": {"Rb": 0.79, "La": 1.75, "Zr": 1.88, "Te": -1.19}, "charges_of_unlike_sites_e": {"Te1": -1.26, "Te2": -1.17}, "mean_basin_volumes_Å3": {"Rb": 30.2, "La": 23.8, "Zr": 15.7, "Te": 51.5}}, "ground_state": {"method": "r²SCAN+rVV10", "program": "our DFT code", "energy_above_hull_meV_per_atom": 43, "magnetic_order": "none"}, "notes_on_the_results": {"notes": ["The basins leave out 5% of the cell, where the density is under 0.001 electrons per bohr³."]}, "run_times": {"this_property": ["Our DFT code, r²SCAN+rVV10 single point with Bader charges (15 atoms, 4×4×4 k-mesh): 86 s on 4 vCPUs (Intel Xeon)."]}}